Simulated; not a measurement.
{"formula": "FeInZrS3", "space_group": "Cmcm", "property": "Bader charges", "method": {"name": "r²SCAN, with Bader's analysis of the density", "program": "our DFT code", "known_error": "In our tests on over 100 crystals, our DFT code's and VASP's mean charges of an element differed by 0.01 e in the median, and by about 0.3 e at most, in perchlorates, where our DFT code's match a calculation with all the electrons."}, "notes": ["Sites are numbered by element in the order of the structure's list, and are given only where an element's atoms differ by 0.05 e or more.", "A range is over the atoms of one site, which the magnetic order or its distortion makes unlike.", "A Bader charge is not an oxidation state: in a salt it's usually smaller, and in an alloy it also counts how the atoms share the space.", "Our own script averages the atoms' charges, and gives any maximum of the density on a bond between two like atoms of a non-metal or metalloid to those atoms.", "Electrons between the atoms, as in an electride, count as an atom's unless the density has a maximum there.", "The remaining notes are on the crystal's structure and ground state.", "Without a U, r²SCAN can turn an insulating sulfide or selenide with moments into a metal, as r²SCAN did GaV₄S₈ in our tests, though most such metals had no gap in HSE06 either.", "r²SCAN can give a metal moments that are too large, or that the real one lacks, and can choose the wrong order.", "r²SCAN puts the magnetic metals Cr, Fe and Co too low in energy beside many of their compounds, so this crystal's energy above the hull may be too high."], "caution": "The crystal's structure or ground state is in some doubt; see the notes after the results.", "values": {"mean_charges_e": {"Fe": 0.79, "In": 0.77, "Zr": 1.99, "S": -1.18}, "charges_of_unlike_sites_e": {"Zr": {"from": 1.96, "to": 2.02}}, "mean_basin_volumes_Å3": {"Fe": 12.0, "In": 26.3, "Zr": 12.9, "S": 25.7}}, "structure": {"cell": {"a": 3.688, "b": 14.269, "c": 9.754}, "sites": [["Fe", "4c", 0, 0.4669, 0.25], ["In", "4c", 0, 0.7449, 0.25], ["Zr", "4a", 0, 0, 0], ["S", "4c", 0, 0.0667, 0.25], ["S", "8f", 0, 0.377, 0.0559]], "relaxed_in": "r²SCAN", "starting_structure": "a calculated one from the Open Quantum Materials Database"}, "ground_state": {"method": "r²SCAN", "program": "our DFT code", "energy_above_hull_meV_per_atom": 73, "magnetic_order": "ferromagnetic", "kind_of_order_is_decided_in_this_method": false}, "notes_on_the_results": {"notes": ["The remaining notes are on the crystal's structure and ground state.", "The magnetic order is undecided, since an order that lay near or below parallel spins in rougher runs has no final run on this structure.", "A distortion to a lower symmetry shifts atoms by up to 0.07 Å, which is averaged out in the structure that is given."]}, "run_times": {"this_property": ["Our DFT code, r²SCAN single point with Bader charges (48 atoms, 120 k-points, spin-polarised): 16 min on 16 vCPUs (AMD EPYC)."]}}